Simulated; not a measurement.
{"formula": "Fe8N", "space_group": "I4/mmm", "property": "magnetic moments under pressure", "method": {"name": "r²SCAN, from cells of slightly less and more volume with the shape and atoms relaxed, at 0 K", "program": "dft", "known_error": "In our tests of r²SCAN on three strongly magnetic metals, the net moment's fall with pressure was within 12% of the measured one in two of them, but three times too small in YFe₂, and in 29 crystals whose d ln m/d ln V was 1 or more, another meta-GGA found no magnetic order in half, and typically differed by a factor of two in the rest."}, "notes": ["The remaining notes are on the crystal's structure and ground state.", "r²SCAN can give a metal moments that are too large, or that the real one lacks, and can choose the wrong order."], "values": {"log_moment_slope_with_log_volume": 0.48, "hydrostatic_bulk_modulus_GPa": 195}, "structure": {"cell": {"a": 5.72, "c": 6.173}, "sites": [["Fe", "4d", 0, 0.5, 0.25], ["Fe", "4e", 0, 0, 0.2985], ["Fe", "8h", 0.2409, 0.2409, 0], ["N", "2a", 0, 0, 0]], "relaxed_in": "r²SCAN", "starting_structure": "a calculated one from the Materials Project"}, "ground_state": {"method": "r²SCAN", "program": "dft", "energy_above_hull_meV_per_atom": 0, "magnetic_order": "ferromagnetic"}, "notes_on_the_results": {"notes": ["With 2% less and more volume (steps of 0.02 in ln V), and the shape and atoms relaxed, in the same magnetic order, the pressure changes by +3.91 and −3.87 GPa, which is a bulk modulus of 195 GPa. Each 1% of volume changes a by 0.37% and c by 0.26%.", "The integral of the spin density's size, which is 2.58 μB per atom, changes by −1.13% when squeezed and by +0.80% when stretched, so d ln m/d ln V is 0.48. The net moment changes by −0.183 and +0.085 μB per formula unit."]}, "run_times": {"this_property": ["r²SCAN relaxation in a fixed cell, 7 runs (9 atoms, 864 k-points, spin-polarised): from 15 s (3 steps) to 20 s (4 steps) on 16 vCPUs (AMD EPYC), summing to 2.0 min."]}}